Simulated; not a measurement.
{"formula": "Mg3FeSi2O8", "space_group": "Pmc2_1", "property": "refractive index and optical absorption", "method": {"name": "r²SCAN+U by independent particles, moved to HSE06's gap, without excitons, local fields, phonons or spin–orbit coupling", "program": "dft", "known_error": "We have no test on magnets, and in our tests on 54 other crystals with direct gaps over 1.2 eV, it missed the refractive index measured below the gap by 3% on average."}, "notes": ["In a magnet one shift for all transitions is crude, and those within an ion's own shell, which colour many such crystals, are missing.", "The onsets share the error of HSE06's gap. In our tests on 44 magnetic insulators of 3d metals, HSE06 missed the measured gap, mostly an edge of absorption, by 0.7 eV on average, and was usually too wide.", "The remaining notes are on the crystal's structure and ground state.", "In our tests on oxides, the gap in r²SCAN with a U missed measured ones by 0.5 eV on average, and was about as often too wide as too narrow.", "r²SCAN+U can choose the wrong magnetic order, or give one to a crystal that really has none."], "values": {"refractive_index_at_long_wavelengths": 1.69, "electronic_permittivity": 2.86, "refractive_index_at_589_nm": 1.71, "refractive_index_at_589_nm_by_polarisation": {"along a": 1.7, "along b": 1.72, "along c": 1.7}, "birefringence_at_long_wavelengths": 0.018, "birefringence_at_589_nm": 0.018, "abbe_number": 60, "onset_of_direct_absorption_at_1_per_μm_eV": 5.4, "onset_above_band_gap_eV": 1.67, "onset_of_direct_absorption_at_10_per_μm_eV": 6.76, "direct_absorption_at_589_nm_per_μm": 0, "efficiency_of_an_ideal_solar_cell_0.5_μm_thick_by_direct_absorption_percent": 0.0}, "structure": {"cell": {"a": 6.029, "b": 4.757, "c": 10.269}, "sites": [["Mg", "2a", 0, 0.2418, 0], ["Mg", "4c", 0.2502, 0.2518, 0.2773], ["Fe", "2b", 0.5, 0.2691, 0.5557], ["Si", "2a", 0, 0.3212, 0.6846], ["Si", "2b", 0.5, 0.1717, 0.8714], ["O", "2a", 0, 0.018, 0.1858], ["O", "2a", 0, 0.4712, 0.8301], ["O", "2b", 0.5, 0.0195, 0.7263], ["O", "2b", 0.5, 0.4892, 0.3633], ["O", "4c", 0.2129, 0.4726, 0.6142], ["O", "4c", 0.2803, 0.0289, 0.9387]], "relaxed_in": "r²SCAN+U (U = 2.5 eV on Fe)", "starting_structure": "a calculated one from the Materials Project"}, "ground_state": {"method": "r²SCAN+U", "program": "dft", "energy_above_hull_meV_per_atom": 1, "magnetic_order": "antiferromagnetic"}, "notes_on_the_results": {"notes": ["Every transition is moved up by 0.52 eV, which makes the least direct gap 3.73 eV, as in HSE06. That is also its band gap.", "The transition across r²SCAN+U's least direct gap is forbidden or nearly so: its Kane energy 2|p|²/m is under 0.01 eV. The first transition at that point whose mean Kane energy is 1 eV or more lies 2.76 eV higher.", "Direct absorption that is under 1 per μm, but can still matter in a thick piece, begins at the least direct gap of 3.73 eV.", "Some polarisation reaches 1 per μm at 5.37 eV, and each has done so by 5.75 eV. But they don't all reach it at once until 6.16 eV. By axis, it is first reached at 5.57 eV along a, 5.75 eV along b and 5.37 eV along c."]}, "run_times": {"this_property": ["HSE06 single point with band energies (56 atoms, 8 k-points, bands at 3 k-points, spin-polarised): 2.0 min on 32 vCPUs (AMD EPYC).", "r²SCAN+U single point with independent-particle optics, 2 runs (56 atoms, 60 k-points, spin-polarised): 2.3 min (1 k-point for the optics, 100 empty bands) and 52 min (160 empty bands) on 16 vCPUs (AMD EPYC).", "Together these used 16 vCPU-hours."]}}